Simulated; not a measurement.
{"fragment": "TaF5", "formula": "TaF5", "covered_by": "F*, 24 in the cell, or 15.7 a nm²", "face": "TaSi₂(10-12)", "about": "Part of a network of reactions for the thermal atomic layer deposition of TaSi2 on itself. The slab was cut from the crystal at rev-vdW-DF2's lattice (a = 4.800, c = 6.586 Å), and is 7.6 Å thick, with its lowest 52% of atoms held and Si outermost. In rev-vdW-DF2 it had the lowest surface energy of 24 endings of 6 low-index faces that aren't polar, each in its smallest cell, at chemical potentials midway between those of the film's equilibria with its two neighbouring solids. In rev-vdW-DF2's tests of this slab with Cl, CO and an adatom, a finer k-mesh than the energies' moved an energy of adsorption by up to 0.009 eV (0.6%), a wider cell (where the site was the same) by 0.01 eV (0.7%), and more held layers by 0.06 eV (3.8%), where the percentages are of those energies' mean size.", "method": "Plane-wave PAW DFT in our DFT code. rev-vdW-DF2 made the structures and vibrations, from starts that learned potentials proposed, and r²SCAN+rVV10, optB88-vdW and RPBE are single points on those structures. optB88-vdW is close kin to rev-vdW-DF2, so their agreement shows little. RPBE has no dispersion, so it binds large fragments too weakly, to the slab and to each other. A star marks what is adsorbed. Energies are electronic, with no zero-point energy unless they say so. PET-MAD ran with D3 dispersion. The slab is Ta27Si60, with its lowest 45 atoms held, in a cell of 1.53 nm² by 25 Å, with a dipole correction. Its k-mesh is 2×2 shifted for structures and 3×3 shifted for energies, which are extrapolated from a Gaussian smearing of 0.2 eV. Each energy had a search for lower electronic states. rev-vdW-DF2's also tested for a magnet, and the other methods have spin only where it found one. In a bond or a structure the slab's atoms are marked (s) and the layer's (l), and z is from the slab's highest atom under the layer alone. Atoms count as bonded within 1.22 times the sum of their covalent radii plus 0.1 Å, and hollows of different stacking aren't told apart. Wavenumbers are with the slab held still, so by the reduced mass the stretch of a bond to one of its atoms is too low, by up to about half where that atom is much the lighter. The layer is held still too, so the stretch of a heavy atom's bond to one of its light atoms can be several times too low. The layer's copies are spectators, and whatever the equation names is added to them. Every structure has that same count, which stay whole on the slab but are arranged anew, and its energy is taken against the layer alone, as its own search arranged it, which needn't be the lowest way. What is added can squeeze the spectators into the rest of a small cell, which can cost more than on a wide face at this coverage. Only a metal atom that is added, bare or in a complex, may bond to spectators, and not if one of its ligands is their like. Any other bond to one counts as another species, and so as another step. Whether such a layer would form, or last at a process's temperature, isn't tested here.", "the_layer_alone_in_rev-vdW-DF2": {"copies_by_their_bonds": {"F to 1 Si": 12, "F to 1 Si and 1 Ta": 11, "F to 2 Si": 1}, "it_rebuilds_the_face": "It moves atoms of the slab by up to about 1.8 Å."}, "known_errors": ["Against 9 binding energies of H, O and small molecules on Ru, Rh and Ir, derived from measurements, the mean absolute error was 0.33 eV (29% of the mean size) in rev-vdW-DF2, 0.49 (43%) in r²SCAN+rVV10, 0.33 (29%) in optB88-vdW and 0.29 (25%) in RPBE. In rev-vdW-DF2, all of them were too strong. RPBE's error is mostly that of NH₃ and two alkanes, which it binds too weakly or not at all. In rev-vdW-DF2, 7 differences between them of over 0.2 eV (0.61 on average) were 25% off, and 100% had the right sign. So rev-vdW-DF2 missed our pass mark (0.2 eV and 25%, with differences under 50% off and 85% right in sign). Trends between faces are barely tested. No measured case had a halogen, a precursor or a large ligand, or was on Mo or a compound.", "In all 26 whole reactions that were checked against tabulated enthalpies (of metal halides, carbonyls and RuO₄), all four methods put the way from the gaseous precursor to the film too far uphill, by a mean 1.6 to 1.9 eV a molecule (47% to 57% of the mean size). Their spread doesn't show this error, and how it's shared among the steps is unknown.", "That check is of clean faces. Among spectators only two values were checked, water's binding among O on Ru and CO's barrier to burning among O on Rh (with 0.44 of a layer, against the measured 0.5), and the mean absolute error was 0.18 eV (20% of the mean size) in rev-vdW-DF2, 0.33 (37%) in r²SCAN+rVV10, 0.18 (21%) in optB88-vdW and 0.27 (30%) in RPBE. These are too few for a pass.", "A lower arrangement may exist. A fragment that is no step's reactant has seldom had such a start.", "Of 161 random states and tops on covered faces, a search twice as long from another seed found one lower by over 0.1 eV for 29 (18%), by 1.12 eV at most, and only a higher one for 25. It found one for 1 of the 2 that had none.", "In 14 random cases with no spin in the narrower cells, VASP's r²SCAN+rVV10 gave the saddles' heights over their two ends within 0.008 eV of this program's on average (1.0% of their mean size), and 0.04 eV at worst."], "search": "The learned potential PET-MAD relaxed 112 starts, and then 128 changes to the lowest. The starts brought the free molecule down onto the layer or into a hole in it, or took its poses from the clean face, so a lower form may lie behind a barrier. Some were set aside, as it bonded to a spectator (69 starts); one of the slab's atoms left its site (10 starts); a spectator rose out of contact with the slab (7 starts); it broke up (3 starts). Another learned potential relaxed the lowest again. DFT relaxed 7 of the proposed structures.", "reaction": "TaF5(g) → TaF5*", "its_energy_eV": {"covered": {"rev-vdW-DF2": -0.63, "r²SCAN+rVV10": -1.0, "optB88-vdW": -0.86, "RPBE": 0.49, "range": "1.49 eV, 200% of their mean size (0.37 eV without RPBE)", "signs": "differ, but only by RPBE's"}, "clean": {"rev-vdW-DF2": -0.72, "r²SCAN+rVV10": -0.92, "optB88-vdW": -0.85, "RPBE": 0.06}}, "rise_from_the_clean_face_eV": {"rev-vdW-DF2": 0.1, "r²SCAN+rVV10": -0.08, "optB88-vdW": -0.01, "RPBE": 0.43, "range": "0.51 eV, 329% of their mean size (0.18 eV without RPBE)", "signs": "differ"}, "in_rev-vdW-DF2": {"bonded": "Ta to 1 Si; F to 1 Si", "bonded_on_the_clean_face": "Ta to 1 Si; F to 1 Ta", "bonds_to_the_slab_Å": {"Ta1–Si(s)": [2.86], "F3–Si(s)": [1.76]}, "own_bonds_Å": {"Ta1–F2": 1.86, "Ta1–F3": 2.22, "Ta1–F4": 1.88, "Ta1–F5": 1.84, "Ta1–F6": 1.88}, "bader_charge_e": -0.42, "bader_charges_e": {"Ta1": 2.88, "F2": -0.58, "F3": -0.84, "F4": -0.64, "F5": -0.59, "F6": -0.64}, "work_function_eV": {"the_layer_alone": 6.09, "with_it": 6.1}, "to_the_nearest_spectators_Å": ["F3–F(l) 2.49", "F4–F(l) 2.55", "F6–F(l) 2.60"], "structure_Å": "Ta1 0.00 0.00 1.45; F2 0.77 -0.48 3.07; F3 1.77 -1.12 0.72; F4 1.07 1.54 1.28; F5 -1.54 0.98 1.73; F6 -0.93 -1.63 1.32; Si(s) -0.08 -0.08 -1.41; Si(s) 2.97 -0.67 -0.48; F(l) 4.18 -0.52 0.57; F(l) 2.93 2.28 -0.29; F(l) 0.05 -3.16 -0.54"}, "doubts": ["Some of these results are doubtful; see the notes after them."], "notes_on_the_results": {"doubts": ["TaF5*, with the layer, moves an atom of the slab by about 1.78 Å, so it doesn't simply lie on the face as that was cut.", "In rev-vdW-DF2 2 of 7 starts of TaF5* didn't stay as they were. The lowest of those bonded to a spectator, or changed or pushed off one, 0.49 eV above the given state.", "On PET-MAD 16 of 112 starts of TaF5* broke up, so it may split where it reaches the slab, as most of those starts put it in a ready hole in the layer. Its state is only the lowest that stayed whole."]}, "run_times": ["a search for a fragment's layers with the learned potential PET-MAD (123 atoms): 4,101 s on 16 vCPUs (AMD EPYC).", "anneals by molecular dynamics, and relaxations with a learned potential, and not DFT (111 atoms): 147 s on one shared H100.", "relaxations with a learned potential, and not DFT, 2 runs (111 to 117 atoms): 1 to 2 s each on one shared H100.", "rev-vdW-DF2 relaxation of a slab in our DFT code, 12 runs (111 to 117 atoms): 88 to 714 s each on 16 vCPUs (AMD EPYC, Intel Xeon).", "rev-vdW-DF2 single point on a slab in our DFT code, with a search for lower electronic states, 9 runs (111 to 117 atoms): 29 to 848 s each on 16 vCPUs (AMD EPYC, Intel Xeon).", "a search for a fragment's poses with the learned potential PET-MAD (93 atoms): 420 s on 16 vCPUs (AMD EPYC).", "a search for a fragment's poses among spectators with the learned potential PET-MAD (117 atoms): 1,933 s on 16 vCPUs (AMD EPYC).", "r²SCAN+rVV10 single point on a slab in our DFT code, with a search for lower electronic states, 5 runs (111 to 117 atoms): 352 to 839 s each on 16 vCPUs (Intel Xeon).", "optB88-vdW single point on a slab in our DFT code, with a search for lower electronic states, 5 runs (111 to 117 atoms): 70 to 288 s each on 16 vCPUs (AMD EPYC, Intel Xeon).", "RPBE single point on a slab in our DFT code, with a search for lower electronic states, 5 runs (111 to 117 atoms): 60 to 121 s each on 16 vCPUs (AMD EPYC, Intel Xeon).", "rev-vdW-DF2 force constants of an adsorbate by finite differences in our DFT code (117 atoms): 1,412 s on 16 vCPUs (Intel Xeon).", "rev-vdW-DF2 relaxation with a molecule's height held in our DFT code, with the learned potential PET-MAD choosing the steps (117 atoms): 427 s on 16 vCPUs (AMD EPYC)."]}